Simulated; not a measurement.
{"formula": "Hf6MnBi2", "space_group": "P-62m", "property": "electric field gradients and quadrupole couplings", "method": {"name": "r²SCAN", "program": "dft", "known_error": "In our tests on 74 crystals, none a known magnet or with a U, 83 quadrupole couplings lay typically 10% from the measured ones, but small ones can be far off, and in four salts with nearly degenerate d orbitals Fe's Mössbauer splittings were mostly 1.6 to 3 times too large."}, "notes": ["The gradients are for atoms at rest. Vzz is the tensor's principal value of largest size. A coupling is the size of eQVzz/h, for the isotope's tabulated quadrupole moment Q (Stone, IAEA, INDC(NDS)-0833, 2021, and for Bi arXiv:2503.19488). A site's number counts its element's sites in the structure's order. The gradients are calculated with harder PAW data than usual, which can change the gradients at elements other than Bi by about a tenth.", "Spin–orbit coupling is left out, which can move the gradients at and beside Hf and Bi. In our tests it moved some heavy elements' by next to nothing, and Bi's in Bi₂Se₃ by over half.", "The remaining notes are on the crystal's structure and ground state.", "r²SCAN can give a metal moments that are too large, or that the real one lacks, and can choose the wrong order."], "caution": "Some of these results are doubtful; see the notes after them.", "structure": {"cell": {"a": 7.775, "c": 3.743}, "sites": [["Hf", "3f", 0.3856, 0, 0], ["Hf", "3g", 0.7629, 0, 0.5], ["Mn", "1a", 0, 0, 0], ["Bi", "2d", "1/3", "2/3", 0.5]], "relaxed_in": "r²SCAN", "starting_structure": "a calculated one from the Open Quantum Materials Database"}, "values": {"sites": {"Hf1": {"Vzz_1e21_V_per_m2": -17.3, "asymmetry": 0.82, "isotope": "177Hf", "quadrupole_coupling_size_MHz": 1407, "highest_NQR_line_MHz": 280}, "Hf2": {"Vzz_1e21_V_per_m2": -7.3, "asymmetry": 0.33, "isotope": "177Hf", "quadrupole_coupling_size_MHz": 595, "highest_NQR_line_MHz": 126}, "Mn": {"Vzz_1e21_V_per_m2": 2.32, "asymmetry": 0.11, "isotope": "55Mn", "quadrupole_coupling_size_MHz": 18.5, "highest_NQR_line_MHz": 5.53}, "Bi": {"Vzz_1e21_V_per_m2": -0.7, "asymmetry": 0.91, "Vzz_axis": "along c", "isotope": "209Bi", "quadrupole_coupling_size_MHz": 7.09, "highest_NQR_line_MHz": 1.1}}}, "ground_state": {"method": "r²SCAN", "program": "dft", "energy_above_hull_meV_per_atom": 36, "magnetic_order": "antiferromagnetic"}, "notes_on_the_results": {"notes": ["By Löwdin's projections, Bi's p orbital along the axis of Vzz holds 1.22 electrons, and the two across it 1.24 each on average. These counts move charge from anions to cations, so they compare only between sites with like neighbours, and to about 0.03 electron. In our tests an imbalance of under 0.2 electron followed the gradient poorly.", "At Hf1, Hf2 and Mn, a coarser mesh of k-points may change the gradient by up to a quarter, or by 0.04 × 10²¹ V/m² where it is small.", "The gradients are those of the magnetic state, whose order, uneven filling of the orbitals or slight distortion can give a site a gradient or an asymmetry that the structure's symmetry forbids. Where it makes a site's atoms differ, the largest is given. Vzz runs from −17.3 to −16.7 at Hf1. An NQR line leaves out the hyperfine field of that order, which would split it.", "Where the asymmetry is near 1, Vzz's sign and axis say little."]}, "run_times": {"this_property": ["r²SCAN single point with electric field gradients, 2 runs (18 atoms, spin-polarised, 800 eV cutoff): 8.1 min (240 k-points) and 63 min (504 k-points) on 16 vCPUs (AMD EPYC).", "r²SCAN single point (18 atoms, 240 k-points, spin-polarised): 2.5 min on 16 vCPUs (AMD EPYC).", "Together these used 20 vCPU-hours."]}}